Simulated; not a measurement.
{"material": "amorphous Ge₂₈As₂₁Se₅₁", "nominal_atomic_percent": {"As": 21.0, "Ge": 28.0, "Se": 51.0}, "how_its_cells_were_made": "A learned potential (a NEP) cooled 6 melts of about 100 atoms (starting temperature 1200 K) at 0.7 K/ps, under 0.3 GPa, and another, PET-MAD, annealed them. VASP, in r²SCAN+rVV10 without spin, then relaxed each glass's atoms and volume at 0 K. The melts were cooled under a load, which was chosen to bring six trial glasses near their measured densities. So fast a quench leaves more disorder than a real glass has, and the composition may really crystallise or unmix.", "cells": 6, "density": {"method": "The volume that VASP's r²SCAN+rVV10 gave after the learned potential's quench.", "known_error": "It was about 4% under the measured density in 32 chalcogenide glasses and films.", "g_per_cm3": 4.47}, "thermal_conductivity": {"method": "Calculated by the harmonic theory of Allen and Feldman, in r²SCAN+rVV10 without spin, by our plane-wave PAW DFT code. That relaxed each cell's atoms again at its volume, to 0.003 eV/Å, and found its force constants by perturbation theory, at 300 eV and Γ. They were interpolated to 4×4×4 wavevectors, with the long-ranged forces of the Born charges. A mode's diffusivity sums its couplings to the others by the heat flux, and we gave that sum's delta function a Gaussian's standard deviation of 0.4 to 0.44 meV, which is four spacings of the lower half of the modes. The modes have Bose–Einstein statistics, and the structure is frozen at every temperature. Anharmonicity, the long free paths of sound waves, any electrons' heat and a film's interfaces are left out.", "known_error": "It usually reads low, and it failed its check on changes. For about 35 chalcogenide glasses and films at room temperature, it gave a median of about 0.75 of the measured value, and 0.6 to 1.15 for eight in ten. Most bulk selenides read about 0.7, as did Ge₂Sb₂Te₅, the best-measured film, while one laboratory's films and two Te-rich glasses mostly read high. It followed the changes among bulk Ge–Ga–Se glasses, but among like tellurides it did worse than assuming none. Other temperatures are unchecked, and many such glasses soften or crystallise below 600 K.", "numerical_tests": "In tests on about ten chalcogenide cells, another k-point moved the value at 300 K by up to 4%, and the recommended 500 eV by about 1% at most. Leaving out the Born charges' forces lowered it by 2 to 6%. VASP's force constants, with our own sum, gave 7% more in one cell. Twice the atoms moved GeSe₂'s by −1 ± 3%.", "at_300_k_w_per_m_k": 0.166, "its_standard_error_over_the_cells": 0.005, "by_cell_at_300_k_w_per_m_k": {"1": 0.16, "2": 0.168, "3": 0.16, "4": 0.153, "5": 0.164, "6": 0.188}, "thermal_diffusivity_at_300_k_mm2_per_s": 0.12, "by_temperature_w_per_m_k": {"100 K": 0.147, "150 K": 0.157, "200 K": 0.162, "250 K": 0.164, "300 K": 0.166, "400 K": 0.167, "500 K": 0.168, "600 K": 0.168}}, "minimum_thermal_conductivity": {"method": "Cahill and Pohl's formula, for comparison, with the speeds of sound from Voigt's averages of VASP's r²SCAN+rVV10 elastic constants. For those a learned potential proposed how the ions follow a strain.", "known_error": "It reads high. For about 35 chalcogenides, the value at 300 K was a median 1.3 times the measured one, and 1.1 to 2.1 for eight in ten. Such cells' Young's moduli average about 14% under the measured ones, so the speeds are probably a little low.", "longitudinal_and_transverse_speeds_km_per_s": [2.51, 1.4], "at_300_k_w_per_m_k": 0.31, "at_high_temperature_w_per_m_k": 0.32}, "thermodynamics": {"method": "Our harmonic sums over the same r²SCAN+rVV10 modes of our DFT code, at constant volume.", "known_error": "They weren't checked against measurements. They leave out anharmonicity, expansion, the glass transition and the configurational entropy.", "heat_capacity_j_per_g_k": {"100 K": 0.22, "150 K": 0.267, "200 K": 0.289, "250 K": 0.302, "300 K": 0.309, "400 K": 0.316, "500 K": 0.32, "600 K": 0.322}, "vibrational_entropy_at_300_k_j_per_k_and_mole_of_atoms": 39.4, "zero_point_energy_mev_per_atom": 28.0}, "vibrations": {"method": "Our sums over the same harmonic r²SCAN+rVV10 modes and Allen–Feldman diffusivities of our DFT code, with the cells pooled. A participation ratio is 1 where all atoms share a mode's energy equally.", "known_error": "They weren't checked against measurements. In four cells of various glasses, VASP's wavenumbers agreed within about 5 cm⁻¹ (root mean square). So small a cell describes the lowest band poorly, and overstates a localised mode's participation ratio.", "columns": ["per cent of the modes", "their mean diffusivity in mm²/s", "per cent of the conductivity at 300 K", "their mean participation ratio at Γ", "per cent of the infrared intensity at Γ, by the Born charges of every cell"], "by_wavenumber_per_cm": {"0 to 20": [1.7, 0.562, 8.3, 0.32, 0.1], "20 to 40": [6.9, 0.328, 20.0, 0.46, 0.8], "40 to 60": [9.5, 0.241, 20.2, 0.45, 1.7], "60 to 80": [10.5, 0.185, 17.0, 0.46, 2.5], "80 to 100": [10.3, 0.144, 12.9, 0.45, 4.0], "100 to 120": [8.5, 0.111, 8.1, 0.44, 3.7], "120 to 140": [6.0, 0.069, 3.5, 0.32, 4.0], "140 to 160": [2.6, 0.025, 0.5, 0.14, 3.8], "160 to 180": [3.1, 0.019, 0.5, 0.11, 5.2], "180 to 200": [5.3, 0.023, 1.0, 0.14, 6.2], "200 to 220": [5.4, 0.022, 1.0, 0.12, 10.7], "220 to 240": [7.0, 0.027, 1.5, 0.14, 16.9], "240 to 260": [8.1, 0.037, 2.4, 0.2, 16.9], "260 to 280": [7.0, 0.034, 1.8, 0.18, 10.1], "280 to 300": [5.9, 0.026, 1.2, 0.13, 9.5], "300 to 320": [2.2, 0.014, 0.2, 0.07, 3.8]}}, "dielectric_response": {"method": "Perturbation theory in r²SCAN+rVV10 by our DFT code, on one shifted k-point, with the ions' part from the harmonic modes at Γ. One soft mode can dominate that part in a cell, so these are medians over every cell.", "known_error": "These weren't checked against measurements, and defect levels in a quenched cell's gap can inflate them. In 99 chalcogenide cells the electronic constant was a median 6% above that of a method in VASP, and the static one 9%. In cells 2, 3, 5 and 6, the program warned that the k-points may be too few for this response.", "electronic_dielectric_constant": 8.81, "static_dielectric_constant": 13.2, "mean_born_charges_e": {"As": 0.55, "Ge": 2.23, "Se": -1.45}}, "run_times": ["r²SCAN+rVV10 relaxation, perturbation theory with a field and Allen–Feldman sums in our DFT code, 6 runs (96 to 104 atoms): 776 to 1,395 s each on 16 vCPUs (AMD EPYC)."]}